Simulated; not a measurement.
{"formula": "SmCu2Ge2", "space_group": "I4/mmm", "property": "Bader charges", "method": {"name": "r²SCAN, with Bader's analysis of the density", "program": "our DFT code", "known_error": "In our tests on ten compounds of lanthanides with 4f in the core, our DFT code's charge on the lanthanide was 0.03 to 0.08 e higher than VASP's, and no other element's differed by more."}, "notes": ["A Bader charge is not an oxidation state: in a salt it's usually smaller, and in an alloy it also counts how the atoms share the space.", "Our own script averages the atoms' charges, and gives any maximum of the density on a bond between two like atoms of a non-metal or metalloid to those atoms.", "Electrons between the atoms, as in an electride, count as an atom's unless the density has a maximum there.", "The remaining notes are on the crystal's structure and ground state.", "Sm is calculated as trivalent, with its 4f electrons held in the core, so their moment and levels are left out. Its PAW file is pslibrary's, regenerated with an added f projector that was set by agreement with VASP."], "caution": "The crystal's structure or ground state is in some doubt; see the notes after the results.", "values": {"mean_charges_e": {"Sm": 1.56, "Cu": -0.16, "Ge": -0.62}, "mean_basin_volumes_Å3": {"Sm": 18.5, "Cu": 14.1, "Ge": 19.3}}, "structure": {"cell": {"a": 4.091, "c": 10.205}, "sites": [["Sm", "2a", 0, 0, 0], ["Cu", "4d", 0, 0.5, 0.25], ["Ge", "4e", 0, 0, 0.3782]], "relaxed_in": "r²SCAN", "starting_structure": "a calculated one from the Materials Project"}, "ground_state": {"method": "r²SCAN", "program": "our DFT code", "energy_above_hull_meV_per_atom": 0, "magnetic_order_without_4f_moments": "none"}, "notes_on_the_results": {"notes": ["The remaining notes are on the crystal's structure and ground state.", "Learned potentials relaxed some other structures of this formula and put them higher, and DFT didn't calculate them, so one may still be lower."]}, "run_times": {"this_property": ["Our DFT code, r²SCAN single point with Bader charges (5 atoms, 1,125 k-points): 16 s on 4 vCPUs (AMD EPYC)."]}}